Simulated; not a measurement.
{"formula": "Na3IO4", "space_group": "Pmn2_1", "property": "orbital make-up of the electronic states", "method": {"name": "r²SCAN, with Löwdin's projections of the states", "program": "our DFT code", "known_error": "In our tests on 61 crystals, our DFT code and VASP agreed within 0.05 eV on a centre and 1 point on a share nine times in ten, but another choice of orbitals often changes a share by 10 to 60% of itself, and typically moves a centre by 0.1 eV, or by 0.3 for an early metal's d and 0.7 for a metal's p."}, "notes": ["Our DFT code projects the states on free atoms' orbitals, made orthogonal by Löwdin's method, and our own script averages over energy, so counts and shares are approximate.", "A shell's centre is the mean energy of the middle 80% of its filled states, over all its element's atoms, and its marks are the means around their 10% and 90% points. Its count includes its share of the bonds, so a formally empty shell has one too.", "What a shell has below the lowest energy that is counted, as in the 2s bands of N, O and F, is left out, so its count can be short.", "Energies are from the valence-band top, and states are counted down to −12 eV. A shell may have gaps between its marks, so its centre is a mean and needn't be a level. Weight in a distant band can pull a mark far out, and the centre too.", "The shares of the highest filled and the lowest empty state are means over any states that are degenerate with them. Those within 0.3 eV can differ, since a flatter band nearby can outweigh that state.", "The rest of the states lies in shells that aren't named, such as most elements' outer s, or in no orbital, as between the atoms. Most metals' empty p shells aren't projected on, so their neighbours' counts and shares take in part of that weight.", "These states are calculated without spin–orbit coupling, which would split I 5p.", "The remaining notes are on the crystal's structure and ground state.", "The gap in r²SCAN is typically 20 to 30% too narrow, by our tests."], "values": {"filled_shells": {"I 5p": {"electrons_per_atom": 2.3, "centre_eV": -5.58, "lower_mark_eV": -6.7, "upper_mark_eV": -2.3}, "O 2p": {"electrons_per_atom": 5.1, "centre_eV": -2.44, "lower_mark_eV": -5.8, "upper_mark_eV": -0.7}}, "shares_within_0.3_eV_of_the_valence_band_top_percent": {"O 2p": 80, "I 5p": 8, "the rest": 13}, "shares_within_0.3_eV_of_the_conduction_band_bottom_percent": {"I 5p": 52, "O 2p": 35, "the rest": 14}, "shares_of_the_highest_filled_state_percent": {"O 2p": 75, "I 5p": 12, "the rest": 13}, "shares_of_the_lowest_empty_state_percent": {"I 5p": 52, "O 2p": 35, "the rest": 13}}, "structure": {"cell": {"a": 9.038, "b": 4.885, "c": 4.894}, "sites": [["Na", "2a", 0, 0.24, 0], ["Na", "4b", 0.2499, 0.2508, 0.4964], ["I", "2a", 0, 0.7584, 0.4851], ["O", "2a", 0, 0.1376, 0.5106], ["O", "2a", 0, 0.7265, 0.107], ["O", "4b", 0.2176, 0.7538, 0.4896]], "relaxed_in": "r²SCAN", "starting_structure": "a calculated one from the Alexandria database"}, "ground_state": {"method": "r²SCAN", "program": "our DFT code", "energy_above_hull_meV_per_atom": 54, "magnetic_order": "none"}, "run_times": {"this_property": ["Our DFT code, r²SCAN single point with density of states (16 atoms, 75 k-points, 864-point k-mesh for the density of states): 47 s on 16 vCPUs (Intel Xeon)."]}}